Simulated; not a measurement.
{"formula": "C18H22N4O4", "space_group": "P-1", "property": "effective masses", "method": {"name": "r²SCAN+rVV10 without spin–orbit coupling or phonons, as the bare bands' conductivity masses, averaged over each edge's carriers at 300 K", "program": "The DFT code and BoltzTraP2 26.3.1"}, "notes": ["A carrier's mass is the harmonic mean over directions.", "The distance to the next band is the least at one k-point, among the states within 0.1 eV of the edge.", "A density-of-states mass gives the effective density of states at 300 K, and can lie under the conductivity mass where a band isn't parabolic.", "Values are capped at 50 mₑ. A heavier mass is only rough, and the interpolation's noise can make it far too light.", "Coordinates of k are in the reciprocal axes of the conventional cell."], "caution": "The crystal's structure or ground state is in some doubt; see the notes after the results.", "values": {"electron_mass_mₑ": 4.9, "electron_masses_by_direction_mₑ": {"at 19° from the normal to the bc plane": 2.4, "at 19° from b": 7.1, "at 5° from the normal to the ab plane": 19}, "electron_density_of_states_mass_mₑ": 4.6, "effective_density_of_conduction_states_at_300_K_per_cm3": 2.5e+20, "conduction_bottom_at": "zone-boundary point k = (0, 0.5, 0)", "distance_to_the_next_conduction_band_eV": 2.14, "hole_mass_mₑ": "over 50", "hole_masses_by_direction_mₑ": {"at 14° from the normal to the bc plane": 35, "at 16° from [011]": "over 50", "at 20° from [01−1]": "over 50"}, "hole_density_of_states_mass_mₑ": 23, "effective_density_of_valence_states_at_300_K_per_cm3": 2.8e+21, "valence_top_at": "near k = (−0.25, 0.39, 0.07)", "distance_to_the_next_valence_band_eV": 0.0}, "structure": {"cell": {"a": 5.77, "b": 8.569, "c": 8.839, "alpha": 75.34, "beta": 87.23, "gamma": 78.41}, "sites": [["C", "2i", 0.0157, 0.4474, 0.4412], ["C", "2i", 0.0771, 0.2004, 0.9547], ["C", "2i", 0.1062, 0.6922, -0.0025], ["C", "2i", 0.1484, 0.8272, 0.2425], ["C", "2i", 0.2576, 0.3341, 0.4519], ["C", "2i", 0.2872, 0.2365, 0.329], ["C", "2i", 0.3202, 0.652, 0.0786], ["C", "2i", 0.3435, 0.7226, 0.2011], ["C", "2i", 0.4715, 0.8686, 0.6769], ["H", "2i", 0.0106, 0.4724, 0.6775], ["H", "2i", 0.0885, 0.6426, 0.8987], ["H", "2i", 0.1226, 0.6265, 0.5422], ["H", "2i", 0.1569, 0.882, 0.3397], ["H", "2i", 0.1567, 0.1567, 0.3458], ["H", "2i", 0.2464, 0.1624, 0.015], ["H", "2i", 0.2529, 0.3192, 0.2121], ["H", "2i", 0.2809, 0.2484, 0.5676], ["H", "2i", 0.2905, 1.0149, 0.7968], ["H", "2i", 0.3976, 0.4061, 0.4391], ["H", "2i", 0.5096, 0.6943, 0.2634], ["O", "2i", 0.307, 0.8816, 0.59], ["O", "2i", 0.4569, 0.9446, 0.7914], ["N", "2i", 0.0573, 0.1355, 0.8339], ["N", "2i", 0.4779, 0.4548, 0.959]], "relaxed_in": "r²SCAN+rVV10", "starting_structure": "a measured one from the Crystallography Open Database"}, "ground_state": {"method": "r²SCAN+rVV10", "program": "dft", "energy_above_hull_meV_per_atom": 196, "magnetic_order": "none"}, "notes_on_the_results": {"notes": ["The valence band comes within 0.02 eV of its top at the zone-boundary point k = (0, 0.5, 0) too.", "Holes, whose edge lies at a point near k = (−0.25, 0.39, 0.07): 34.7 mₑ at 14° from the normal to the bc plane, 57 at 16° from [011] and 130 at 20° from [01−1], with a harmonic mean of 55. Their band comes within 0.02 eV of that edge at the zone-boundary point k = (0, 0.5, 0), where the gap counts as direct. Their density-of-states mass, with all bands and valleys, is 23.1 mₑ. At the edge's own wavevector, the next band lies 0.13 eV lower. Among the states within 0.1 eV of the edge, that vertical distance falls to zero.", "The remaining notes are on the crystal's structure and ground state.", "In our tests on crystals of molecules, so narrow a gap in r²SCAN+rVV10 was typically 25 to 40% narrower than HSE06's, which may itself be too narrow."], "on_the_method": {"known_error": "We have no test on crystals of molecules or on bands as narrow as its electrons' and holes', whose masses depend strongly on the functional, and whose real carriers often hop as small polarons."}}, "run_times": {"this_property": ["r²SCAN+rVV10 single point with band energies, 5 runs (48 atoms, 24 k-points): from 7 s (bands at 1 k-point) to 36 s (bands at 231 k-points) on 16 vCPUs, summing to 1.9 min.", "BoltzTraP2, band interpolation and Boltzmann transport (48 atoms, 4 bands, 270 irreducible k-points): 2 s on 4 vCPUs (AMD EPYC).", "Together these used 30 vCPU-minutes."]}}